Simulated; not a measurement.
{"formula": "Y2NiCu3Al4", "space_group": "P-4m2", "property": "optical response and colour of a metal", "method": {"name": "r²SCAN", "program": "dft", "known_error": "In our tests on 21 metals, its reflectance near 633 nm missed the measured one by 4 percentage points in the median, but by 19 to 28 in copper, TiN and AuAl₂, and in an earlier test by 38 in VN."}, "notes": ["The spectrum is that of independent particles, without local fields or spin–orbit coupling. The free electrons' damping isn't calculated, but taken as 0.1 eV. The transitions between bands are smeared by 0.1 eV, and their lifetimes, which would smooth peaks and dips, are left out.", "A reflectance is a flat surface's at normal incidence, and the colour is that of its mirror reflection in daylight. They and ε are means over polarisations. The film is free-standing and has that mean ε, and the sunlight is AM1.5G. The sphere is far smaller than the wavelength, and a value for a range is a mean over photon energy. The dip is the lowest clear local minimum from 390 to 750 nm, and its place is only rough.", "r²SCAN puts the filled d bands of Cu too high, so any transitions from them begin too low, in a true metal by some tenths of an eV.", "The lowest plasmon is taken as the first energy at which ε₁ rises through zero with an ε₂ under 2, or under 5 if that zero is sharp. The strongest peak of energy loss can lie far higher. Over 8 eV ε₁ often grazes zero, so the plasmon can be many eV wide, and another zero could have counted. Its energy hasn't been tested against measurement."], "values": {"unscreened_plasma_energy_of_free_electrons_eV": 5.37, "least_unscreened_plasma_energy_over_polarisations_eV": 4.72, "polarisation_of_plasmon_and_onset": "across c", "lowest_plasmon_eV": 14.18, "interband_onset_eV": null, "reflectance_percent": {"450 nm": 42, "550 nm": 48, "633 nm": 65, "650 nm": 68}, "permittivity_at_633_nm": {"ε1": -8.2, "ε2": 8.4}, "dip_in_reflectance": {"wavelength_nm": 410, "reflectance_percent": 38}, "interband_ε2": {"0.5 eV": 75, "0.75 eV": 39, "1 eV": 28, "1.25 eV": 18, "1.5 eV": 17, "2 eV": 7.8, "3 eV": 8.7, "5 eV": 7.9}, "plasmonic_quality_−ε1/ε2_at_633_nm": 0.97, "colour_CIELAB": {"L*": 76, "a*": 10, "b*": 10, "C*": 14}, "sunlight_absorbed_by_an_opaque_piece_percent": 34, "daylight_through_a_10_nm_film_percent": 45, "width_of_hyperbolic_range_eV": 0.0, "absorption_of_a_small_sphere_in_water_um2_per_um3": {"400 to 700 nm": 26, "700 to 1350 nm": 4.6}, "mean_interband_ε2_from_800_to_2500_nm": 31}, "structure": {"cell": {"a": 4.114, "c": 9.978}, "sites": [["Y", "2g", 0, 0.5, 0.2431], ["Ni", "1a", 0, 0, 0], ["Cu", "1b", 0.5, 0.5, 0], ["Cu", "2g", 0, 0.5, 0.6368], ["Al", "1c", 0.5, 0.5, 0.5], ["Al", "1d", 0, 0, 0.5], ["Al", "2g", 0, 0.5, 0.8786]], "relaxed_in": "r²SCAN", "starting_structure": "a calculated one from the Alexandria database"}, "ground_state": {"method": "r²SCAN", "program": "dft", "energy_above_hull_meV_per_atom": 62, "magnetic_order": "none"}, "notes_on_the_results": {"notes": ["The free electrons' plasma energy is 5.37 eV (5.7 across c and 4.7 along c). The plasmon is given for light polarised across c, where the crystal conducts best. That polarisation's ε₁ first rises through zero at 2.95 eV, but with an ε₂ of 8.1 that is too damped to count as a plasmon. The lowest zero that is sharp, or has little loss, is the plasmon at 14.18 eV.", "Up to 8 eV, the mean ε₂ of the transitions between bands has a local peak of 11 at 3.8 eV. For light polarised across c, the ε₂ of the transitions between bands is already over 1 at 0.3 eV, the lowest energy that is looked at, so no onset is given. A clear window, in which it stays under 1 just above the plasmon, is looked for only where the plasmon lies under 5 eV.", "At 633 nm, depending on the polarisation, it reflects 67% across c and 61% along c, a contrast of 6 points.", "The absorption of a small sphere of it in water has no strong, clear peak between 0.5 and 5 eV, but rises to 67 μm² per μm³ by 5 eV. The sphere's plasmon needs ε₁ near −3.5 and a small ε₂.", "From 2.49 eV to 2.94 eV, ε₁ is negative for one polarisation and positive for another. But to count as hyperbolic it has to be larger in size than ε₂ in both, and no such range is 0.05 eV wide. Within that stretch it comes nearest at 2.72 eV, where ε is −2.2 + 9.1i across c and 2.2 + 8.3i along c."]}, "run_times": {"this_property": ["r²SCAN single point with independent-particle optics (10 atoms, 384 k-points, 192-point k-mesh for the optics, 124 bands, k·p interpolation between the k-points): 1.8 min on 4 vCPUs (Intel Xeon)."]}}